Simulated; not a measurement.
{"series": "Responses to fields and strains: Fluorite oxides with 2 Si on cation sites, in a cell of 32 formula units, as a (111) film at 0% strain", "what_changes": "the host", "about": "These values are gathered from the members' own records, and the series may have further members that aren't given here. A pair of members is compared in the methods that have both. The methods disagree on it if two put it in opposite orders, each by more than any stated margin, and it's otherwise too close to tell if one is within that margin. Signs are counted likewise. A percentage is null where the mean size is within the margin. Agreement between methods doesn't show that they're right.", "quantities": [{"quantity": "the polar phase's static permittivity normal to the film", "methods_and_checks": ["DFT, for one domain at 0 K, from structures that the learned potential PET-MAD proposed. Each functional has its own relaxations. Against measurements, the static permittivity of stress-free cells in r²SCAN+rVV10 had errors of −31 to +145% (8 values) in HfO2 and its alloys and −11 to +27% (6 values) in ZrO2 and its alloys."], "members": [{"member": "Hf0.5Zr0.5O2", "r²SCAN+rVV10": 25.2, "r²SCAN": 26.1, "PBEsol": 26.6, "LDA": 25.7}, {"member": "HfO2", "r²SCAN+rVV10": 23.7, "r²SCAN": 24.4, "PBEsol": 25.6, "LDA": 24.7}, {"member": "ZrO2", "note": "In r²SCAN the polar cell lies 25% of the way from the pure phase to the tetragonal phase, so its piezoelectric constants can be far from an undistorted one's.", "r²SCAN+rVV10": 27.0, "r²SCAN": 27.7, "PBEsol": 28.2, "LDA": 27.0}], "agreement": {"margin": 0.3, "all methods": {"on_each_member's_sign": {"agree": 3, "disagree": 0}, "on_each_pair's_order": {"agree": 3, "disagree": 0}}, "r²SCAN against r²SCAN+rVV10": {"on_each_member's_sign": {"agree": 3, "disagree": 0}, "on_each_pair's_order": {"agree": 3, "disagree": 0}, "mean_difference": 0.767, "mean_absolute_difference_as_percent_of_the_mean_size": 3.0, "mean_absolute_difference_in_changes_between_members_as_percent_of_their_mean_size": 6.1}, "PBEsol against r²SCAN+rVV10": {"on_each_member's_sign": {"agree": 3, "disagree": 0}, "on_each_pair's_order": {"agree": 3, "disagree": 0}, "mean_difference": 1.5, "mean_absolute_difference_as_percent_of_the_mean_size": 5.9, "mean_absolute_difference_in_changes_between_members_as_percent_of_their_mean_size": 21.2}, "LDA against r²SCAN+rVV10": {"on_each_member's_sign": {"agree": 3, "disagree": 0}, "on_each_pair's_order": {"agree": 3, "disagree": 0}, "mean_difference": 0.5, "mean_absolute_difference_as_percent_of_the_mean_size": 2.0, "mean_absolute_difference_in_changes_between_members_as_percent_of_their_mean_size": 30.3}}}, {"quantity": "the polar phase's e33, in C/m²", "methods_and_checks": ["DFT, for one domain at 0 K, from structures that the learned potential PET-MAD proposed. Each functional has its own relaxations. Signs are for an axis along the polarisation, as counted from the fluorite structure. This quantity wasn't checked against measurements in HfO2 or ZrO2."], "members": [{"member": "Hf0.5Zr0.5O2", "r²SCAN+rVV10": -1.67, "r²SCAN": -1.72, "PBEsol": -1.61, "LDA": -1.62}, {"member": "HfO2", "r²SCAN+rVV10": -2.02, "r²SCAN": -2.17, "PBEsol": -1.92, "LDA": -1.89}, {"member": "ZrO2", "note": "In r²SCAN the polar cell lies 25% of the way from the pure phase to the tetragonal phase, so its piezoelectric constants can be far from an undistorted one's.", "r²SCAN+rVV10": -1.6, "r²SCAN": -1.5, "PBEsol": -1.55, "LDA": -1.68}], "agreement": {"margin": 0.015, "all methods": {"on_each_member's_sign": {"agree": 3, "disagree": 0}, "on_each_pair's_order": {"agree": 2, "disagree": 1}}, "r²SCAN against r²SCAN+rVV10": {"on_each_member's_sign": {"agree": 3, "disagree": 0}, "on_each_pair's_order": {"agree": 3, "disagree": 0}, "mean_difference": -0.0333, "mean_absolute_difference_as_percent_of_the_mean_size": 5.7, "mean_absolute_difference_in_changes_between_members_as_percent_of_their_mean_size": 59.5}, "PBEsol against r²SCAN+rVV10": {"on_each_member's_sign": {"agree": 3, "disagree": 0}, "on_each_pair's_order": {"agree": 3, "disagree": 0}, "mean_difference": 0.07, "mean_absolute_difference_as_percent_of_the_mean_size": 4.0, "mean_absolute_difference_in_changes_between_members_as_percent_of_their_mean_size": 11.9}, "LDA against r²SCAN+rVV10": {"on_each_member's_sign": {"agree": 3, "disagree": 0}, "on_each_pair's_order": {"agree": 2, "disagree": 1}, "mean_difference": 0.0333, "mean_absolute_difference_as_percent_of_the_mean_size": 4.9, "mean_absolute_difference_in_changes_between_members_as_percent_of_their_mean_size": 50.0}}}, {"quantity": "the polar phase's d33 with its plane clamped, in pm/V", "methods_and_checks": ["DFT, for one domain at 0 K, from structures that the learned potential PET-MAD proposed. Each functional has its own relaxations. Signs are for an axis along the polarisation, as counted from the fluorite structure. This quantity wasn't checked against measurements in HfO2 or ZrO2."], "members": [{"member": "Hf0.5Zr0.5O2", "r²SCAN+rVV10": -3.95, "r²SCAN": -6.59, "PBEsol": -3.66, "LDA": -1.89}, {"member": "HfO2", "r²SCAN+rVV10": -2.74, "r²SCAN": -4.54, "PBEsol": -1.77, "LDA": -0.96}, {"member": "ZrO2", "note": "In r²SCAN the polar cell lies 25% of the way from the pure phase to the tetragonal phase, so its piezoelectric constants can be far from an undistorted one's.", "r²SCAN+rVV10": -3.13, "r²SCAN": -4.06, "PBEsol": -2.97, "LDA": -2.13}], "agreement": {"margin": 0.05, "all methods": {"on_each_member's_sign": {"agree": 3, "disagree": 0}, "on_each_pair's_order": {"agree": 1, "disagree": 2}}, "r²SCAN against r²SCAN+rVV10": {"on_each_member's_sign": {"agree": 3, "disagree": 0}, "on_each_pair's_order": {"agree": 2, "disagree": 1}, "mean_difference": -1.79, "mean_absolute_difference_as_percent_of_the_mean_size": 54.7, "mean_absolute_difference_in_changes_between_members_as_percent_of_their_mean_size": 141.3}, "PBEsol against r²SCAN+rVV10": {"on_each_member's_sign": {"agree": 3, "disagree": 0}, "on_each_pair's_order": {"agree": 3, "disagree": 0}, "mean_difference": 0.473, "mean_absolute_difference_as_percent_of_the_mean_size": 14.5, "mean_absolute_difference_in_changes_between_members_as_percent_of_their_mean_size": 66.9}, "LDA against r²SCAN+rVV10": {"on_each_member's_sign": {"agree": 3, "disagree": 0}, "on_each_pair's_order": {"agree": 2, "disagree": 1}, "mean_difference": 1.61, "mean_absolute_difference_as_percent_of_the_mean_size": 49.3, "mean_absolute_difference_in_changes_between_members_as_percent_of_their_mean_size": 87.6}}}, {"quantity": "the tetragonal phase's static permittivity normal to the film, with its fourfold axis at about 55° to the film's normal", "methods_and_checks": ["DFT, for one domain at 0 K, from structures that the learned potential PET-MAD proposed. Each functional has its own relaxations. Against measurements, the static permittivity of stress-free cells in r²SCAN+rVV10 had errors of −31 to +145% (8 values) in HfO2 and its alloys and −11 to +27% (6 values) in ZrO2 and its alloys."], "members": [{"member": "Hf0.5Zr0.5O2", "note": "In every method the tetragonal cell has distorted with the cell's own period, and only 53 to 57% of the Hf and Zr that could have eight bonds keep them. That can halve its permittivity.", "r²SCAN+rVV10": 35.2, "r²SCAN": 37.0, "PBEsol": 35.7, "LDA": 33.4}, {"member": "HfO2", "note": "In every method the tetragonal cell has distorted with the cell's own period, and only 43 to 53% of the Hf and Zr that could have eight bonds keep them. That can halve its permittivity. The tetragonal phase's ions don't respond linearly to fields of ±1 MV/cm in r²SCAN+rVV10, so its linear values may hold only for much smaller ones.", "r²SCAN+rVV10": 100.6, "r²SCAN": 40.9, "PBEsol": 56.4, "LDA": 49.2}, {"member": "ZrO2", "r²SCAN+rVV10": 40.2, "r²SCAN": 47.6, "PBEsol": 37.8, "LDA": 32.0}], "agreement": {"margin": 0.4, "all methods": {"on_each_member's_sign": {"agree": 3, "disagree": 0}, "on_each_pair's_order": {"agree": 1, "disagree": 2}}, "r²SCAN against r²SCAN+rVV10": {"on_each_member's_sign": {"agree": 3, "disagree": 0}, "on_each_pair's_order": {"agree": 2, "disagree": 1}, "mean_difference": -16.8, "mean_absolute_difference_as_percent_of_the_mean_size": 39.1, "mean_absolute_difference_in_changes_between_members_as_percent_of_their_mean_size": 102.6}, "PBEsol against r²SCAN+rVV10": {"on_each_member's_sign": {"agree": 3, "disagree": 0}, "on_each_pair's_order": {"agree": 3, "disagree": 0}, "mean_difference": -15.4, "mean_absolute_difference_as_percent_of_the_mean_size": 26.8, "mean_absolute_difference_in_changes_between_members_as_percent_of_their_mean_size": 68.3}, "LDA against r²SCAN+rVV10": {"on_each_member's_sign": {"agree": 3, "disagree": 0}, "on_each_pair's_order": {"agree": 2, "disagree": 1}, "mean_difference": -20.5, "mean_absolute_difference_as_percent_of_the_mean_size": 34.9, "mean_absolute_difference_in_changes_between_members_as_percent_of_their_mean_size": 75.8}}}, {"quantity": "the monoclinic phase's static permittivity normal to the film, with its long axis (when stress-free) at about 55° to the film's normal, its twofold axis at about 55° to the film's normal and the normal within its acute angle", "methods_and_checks": ["DFT, for one domain at 0 K, from structures that the learned potential PET-MAD proposed. Each functional has its own relaxations. Against measurements, the static permittivity of stress-free cells in r²SCAN+rVV10 had errors of −31 to +145% (8 values) in HfO2 and its alloys and −11 to +27% (6 values) in ZrO2 and its alloys."], "members": [{"member": "HfO2", "note": "In every method the monoclinic cell lies 26 to 32% of the way from the pure phase to the polar phase or the tetragonal phase, so its permittivity can be far from an undistorted one's.", "r²SCAN+rVV10": 19.9, "r²SCAN": 20.0, "PBEsol": 20.8, "LDA": 19.9}, {"member": "ZrO2", "note": "In every method the monoclinic cell lies 33 to 37% of the way from the pure phase to the tetragonal phase, so its permittivity can be far from an undistorted one's.", "r²SCAN+rVV10": 22.2, "r²SCAN": 22.1, "PBEsol": 24.1}], "agreement": {"margin": 0.2, "all methods": {"on_each_member's_sign": {"agree": 2, "disagree": 0}, "on_each_pair's_order": {"agree": 1, "disagree": 0}}, "r²SCAN against r²SCAN+rVV10": {"on_each_member's_sign": {"agree": 2, "disagree": 0}, "on_each_pair's_order": {"agree": 1, "disagree": 0}, "mean_difference": 0.0, "mean_absolute_difference_as_percent_of_the_mean_size": 0.5, "mean_absolute_difference_in_changes_between_members_as_percent_of_their_mean_size": 8.7}, "PBEsol against r²SCAN+rVV10": {"on_each_member's_sign": {"agree": 2, "disagree": 0}, "on_each_pair's_order": {"agree": 1, "disagree": 0}, "mean_difference": 1.4, "mean_absolute_difference_as_percent_of_the_mean_size": 6.7, "mean_absolute_difference_in_changes_between_members_as_percent_of_their_mean_size": 43.5}}}]}